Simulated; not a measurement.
{"formula": "CoCu14Al", "space_group": "Amm2", "property": "orbital make-up of the electronic states", "method": {"name": "r²SCAN, with Löwdin's projections of the states", "program": "our DFT code", "known_error": "In our tests on 61 crystals, our DFT code and VASP agreed within 0.05 eV on a centre and 1 point on a share nine times in ten, but another choice of orbitals often changes a share by 10 to 60% of itself, and typically moves a centre by 0.1 eV, or by 0.3 for an early metal's d and 0.7 for a metal's p."}, "notes": ["Our DFT code projects the states on free atoms' orbitals, made orthogonal by Löwdin's method, and our own script averages over energy, so counts and shares are approximate.", "A shell's centre is the mean energy of the middle 80% of its filled states, over all its element's atoms, and its marks are the means around their 10% and 90% points. Its count includes its share of the bonds, so a formally empty shell has one too.", "Energies are from the Fermi level, and states are counted down to −12 eV, or −17 for Al 3p. A shell may have gaps between its marks, so its centre is a mean and needn't be a level. Weight in a distant band can pull a mark far out, and the centre too.", "Densities of states are of both spins, and are converged to about 5%, except beside narrow peaks and in dips. Those at the Fermi level are averaged over about 0.1 eV, so beside a steep edge they take in its tail.", "The remaining notes are on the crystal's structure and ground state.", "r²SCAN puts the magnetic metals Cr, Fe and Co too low in energy beside many of their compounds, so one that has been made can seem unstable, most of all where that element is among its competing phases.", "r²SCAN can give a metal moments that are too large, or that the real one lacks, and can choose the wrong order."], "caution": "Some of these results are doubtful; see the notes after them.", "structure": {"cell": {"a": 8.331, "b": 5.044, "c": 8.803}, "sites": [["Co", "2a", 0, 0, 0], ["Cu", "2b", 0.5, 0, 0.1661], ["Cu", "2b", 0.5, 0, 0.6652], ["Cu", "4c", 0.2512, 0, 0.8317], ["Cu", "4c", 0.2502, 0, 0.3311], ["Cu", "4d", 0, 0.2501, 0.2485], ["Cu", "4e", 0.5, 0.2491, 0.4158], ["Cu", "8f", 0.2514, 0.2485, 0.0815], ["Al", "2a", 0, 0, 0.499]], "relaxed_in": "r²SCAN", "starting_structure": "a guess, made by putting other elements into a known structure and scaling its cell"}, "values": {"filled_shells": {"Co 3d": {"electrons_per_atom": 7.9, "centre_eV": -2.18, "lower_mark_eV": -4.4, "upper_mark_eV": -0.6}, "Cu 3d": {"electrons_per_atom": 9.8, "centre_eV": -3.11, "lower_mark_eV": -4.7, "upper_mark_eV": -1.8}, "Al 3p": {"electrons_per_atom": 2.8, "centre_eV": -4.24, "lower_mark_eV": -7.2, "upper_mark_eV": -0.8}}, "states_at_the_fermi_level_per_eV_per_atom": 0.32, "mean_states_per_eV_per_atom_in_ranges_from_the_fermi_level": {"−1.5 to 0 eV": 0.48, "−0.3 to 0 eV": 0.34, "0 to 0.3 eV": 0.33, "0 to 1.5 eV": 0.31}, "shares_at_the_fermi_level_percent": {"Cu 3d": 26, "Co 3d": 20, "Al 3p": 7, "the rest": 47}, "states_at_the_fermi_level_per_eV_per_atom_of_its_element": {"Co 3d": 1.0, "Cu 3d": 0.095, "Al 3p": 0.33}}, "ground_state": {"method": "r²SCAN", "program": "our DFT code", "energy_above_hull_meV_per_atom": 53, "magnetic_order": "antiferromagnetic", "kind_of_order_is_decided_in_this_method": false}, "notes_on_the_results": {"notes": ["Within 1.5 eV of the Fermi level the density of states, per eV and atom and averaged over about 0.1 eV, is highest (0.71) at the lower end of that range. Within 1.5 eV of the Fermi level it is lowest (0.26) at +1.20 eV.", "The rest of the states lies in shells that aren't named, such as most elements' outer s, or in no orbital, as between the atoms. At the Fermi level it is so large that the named shells are a poor description. Most metals' empty p shells aren't projected on, so their neighbours' counts and shares take in part of that weight.", "The remaining notes are on the crystal's structure and ground state.", "The magnetic order is undecided, since the lowest states are too close to rank with confidence."]}, "run_times": {"this_property": ["Our DFT code, r²SCAN single point with density of states (32 atoms, 140 k-points, 832-point k-mesh for the density of states, spin-polarised): 30 min on 16 vCPUs (Intel Xeon)."]}}